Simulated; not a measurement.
{"formula": "Y9Pt13", "space_group": "C2/m", "property": "electric field gradients and quadrupole couplings", "method": {"name": "r²SCAN", "program": "dft", "known_error": "These runs use's own PAW data, which differ from the ground state's."}, "notes": ["The gradients are for atoms at rest. Vzz is the tensor's principal value of largest size. A site's number counts its element's sites in the structure's order.", "Spin–orbit coupling is left out, which can move the gradients at and beside Pt. In our tests it moved some heavy elements' by next to nothing, and Bi's in Bi₂Se₃ by over half."], "caution": "Some of these results are doubtful; see the notes after them.", "values": {"sites": {"Y1": {"Vzz_1e21_V_per_m2": -5.19, "asymmetry": 0.83}, "Y2": {"Vzz_1e21_V_per_m2": -8.24, "asymmetry": 0.41}, "Y3": {"Vzz_1e21_V_per_m2": 7.1, "asymmetry": 0.49}, "Y4": {"Vzz_1e21_V_per_m2": -7.22, "asymmetry": 0.97}, "Pt1": {"Vzz_1e21_V_per_m2": 22.4, "asymmetry": 0.28, "Vzz_axis": "at 69° to its shortest bond (to Pt)"}, "Pt2": {"Vzz_1e21_V_per_m2": -23.9, "asymmetry": 0.64, "Vzz_axis": "at 14° to its shortest bond (to Pt)"}, "Pt3": {"Vzz_1e21_V_per_m2": -26.3, "asymmetry": 0.28, "Vzz_axis": "along a (towards a neighbouring Pt)"}, "Pt4": {"Vzz_1e21_V_per_m2": 8.49, "asymmetry": 0.69, "Vzz_axis": "along b"}, "Pt5": {"Vzz_1e21_V_per_m2": 24.8, "asymmetry": 0.08, "Vzz_axis": "at 29° to its shortest bond (to Y)"}, "Pt6": {"Vzz_1e21_V_per_m2": 20.6, "asymmetry": 0.88, "Vzz_axis": "at 27° to its shortest bond (to Y)"}}}, "structure": {"cell": {"a": 11.525, "b": 9.206, "c": 10.114, "beta": 123.79}, "sites": [["Y", "2a", 0, 0, 0], ["Y", "4i", 0.0622, 0, 0.3712], ["Y", "4i", 0.4642, 0, 0.6689], ["Y", "8j", 0.2376, 0.2838, 0.1914], ["Pt", "2b", 0, 0.5, 0], ["Pt", "4f", 0.25, 0.25, 0.5], ["Pt", "4h", 0, 0.25, 0.5], ["Pt", "4i", 0.2589, 0, 0.0191], ["Pt", "4i", 0.2846, 0, 0.3285], ["Pt", "8j", 0.037, 0.2442, 0.8568]], "relaxed_in": "r²SCAN", "starting_structure": "a calculated one from the Open Quantum Materials Database"}, "ground_state": {"method": "r²SCAN", "program": "dft", "energy_above_hull_meV_per_atom": 49, "magnetic_order": "none"}, "notes_on_the_results": {"notes": ["By Löwdin's projections in the DFT code, Pt2's d orbitals hold 9.07 electrons, and dxy + dx²−y² − (dxz + dyz)/2 − dz² is +0.06, with z along the axis of Vzz; Pt3's d orbitals hold 9.05 electrons, and dxy + dx²−y² − (dxz + dyz)/2 − dz² is +0.05, with z along the axis of Vzz; Pt5's d orbitals hold 9.07 electrons, and dxy + dx²−y² − (dxz + dyz)/2 − dz² is +0.03, with z along the axis of Vzz. These counts move charge from anions to cations, so they compare only between sites with like neighbours, and to about 0.03 electron. A positive imbalance makes Vzz more positive, but uneven p orbitals, which aren't counted, often outweigh it.", "The gradient at Pt1, Pt2, Pt3, Pt4, Pt5 and Pt6 is what is left of large parts that cancel.", "At Y1, Y2, Y3 and Y4, a coarser mesh of k-points may change the gradient by up to a quarter, or by 0.04 × 10²¹ V/m² where it is small.", "We haven't compared a gradient at Pt1, Pt2, Pt3, Pt4, Pt5 and Pt6 with measurement, so the known error doesn't cover it.", "Where the asymmetry is near 1, Vzz's sign and axis say little."]}, "run_times": {"this_property": ["r²SCAN single point with electric field gradients (22 atoms, 441 k-points): 63 s on 16 vCPUs (Intel Xeon).", "r²SCAN single point with electric field gradients on a coarser k-mesh as a check (22 atoms, 216 k-points): 91 s on 16 vCPUs (Intel Xeon).", "r²SCAN single point (22 atoms, 216 k-points): 1.8 min on 16 vCPUs (Intel Xeon).", "Together these used 69 vCPU-minutes."]}}